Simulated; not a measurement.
{"formula": "InGaS3", "space_group": "P6_1", "property": "second-order optical susceptibility", "method": {"name": "r²SCAN perturbation theory to third order, for the electrons at low frequency with the ions held", "program": "The DFT code, with our own scripts for the figures over directions", "known_error": "In our tests on 17 crystals with gaps over 1.5 eV in r²SCAN, a main entry was typically 15% from the one measured with infrared light and at worst 3 times it, in NaNO₂, and small entries were far rougher."}, "notes": ["The response has local fields but no excitons, and keeps r²SCAN's own gap, which is about 2.6 eV on its k-mesh, though a mesh can miss the band edges.", "d is half of χ⁽²⁾, in Voigt's notation with x along a and z along c. Symmetry, and Kleinman's at low frequency, gives the entries that aren't listed, and all change sign in the inverted crystal.", "A powder's d is Kurtz and Perry's root mean square over orientations, which ignores phase matching. The largest d is a size, without its sign.", "Miller's ratio is the powder's d over the cube of the mean linear susceptibility.", "The remaining notes are on the crystal's structure and ground state.", "The gap in r²SCAN is typically 20 to 30% too narrow, by our tests."], "structure": {"cell": {"a": 6.777, "c": 18.056}, "sites": [["In", "6a", 0.003, 0.3323, 0], ["Ga", "6a", 0.0152, 0.3319, 0.6387], ["S", "6a", 0.0021, 0.7074, 0.011], ["S", "6a", 0.0295, 0.6596, 0.3523], ["S", "6a", 0.0399, 0.366, 0.1489]], "relaxed_in": "r²SCAN", "starting_structure": "a calculated one from the Materials Cloud three-dimensional crystals database, as copied in the data set Massive Atomic Diversity"}, "values": {"powder_d_pm_per_V": 4.96, "largest_d_with_pump_and_harmonic_polarised_alike_pm_per_V": 10.6, "light_polarised_for_that_d": "along c", "d_pm_per_V": {"d33": -10.6, "d31": 3.87}, "refractive_indices_for_light_polarised": {"across c": 2.318, "along c": 2.353}, "miller_ratio_pm_per_V": 0.057}, "ground_state": {"method": "r²SCAN", "program": "dft", "energy_above_hull_meV_per_atom": 0, "magnetic_order": "none"}, "run_times": {"this_property": ["r²SCAN DFPT Raman tensors and χ⁽²⁾ with their ground state (30 atoms, 32 k-points, further k-points of its own for the field's response): 10 min on 16 vCPUs (Intel Xeon)."]}}